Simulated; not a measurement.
{"formula": "Sr2SnO4", "space_group": "P4_2/ncm", "property": "effective masses", "method": {"name": "r²SCAN without spin–orbit coupling or phonons, as the bare bands' conductivity masses, averaged over each edge's carriers at 300 K", "program": "The DFT code and BoltzTraP2 26.3.1"}, "notes": ["A carrier's mass is the harmonic mean over directions.", "The distance to the next band is the least at one k-point, among the states within 0.1 eV of the edge.", "The remaining notes are on the crystal's structure and ground state.", "The gap in r²SCAN is typically 20 to 30% too narrow, by our tests."], "caution": "Some of these results are doubtful; see the notes after them.", "values": {"electron_mass_mₑ": 0.41, "electron_masses_by_direction_mₑ": {"in the ab plane": 0.37, "along c": 0.51}, "electron_density_of_states_mass_mₑ": 0.4, "effective_density_of_conduction_states_at_300_K_per_cm3": 6.5e+18, "conduction_bottom_at": "Γ", "distance_to_the_next_conduction_band_eV": 0.54, "hole_mass_mₑ": 5.1, "hole_masses_by_direction_mₑ": {"in the ab plane": 6.9, "along c": 3.3}, "hole_density_of_states_mass_mₑ": 5.5, "effective_density_of_valence_states_at_300_K_per_cm3": 3.3e+20, "valence_top_at": "Γ", "distance_to_the_next_valence_band_eV": 0.0}, "structure": {"origin_choice": 2, "cell": {"a": 5.772, "c": 12.501}, "sites": [["Sr", "8i", 0.0117, 0.0117, 0.1468], ["Sn", "4c", 0, 0, 0.5], ["O", "4a", 0.75, 0.25, 0], ["O", "4e", 0.25, 0.25, 0.4752], ["O", "8i", 0.0365, 0.0365, 0.6628]], "relaxed_in": "r²SCAN", "starting_structure": "a calculated one from the Materials Project"}, "ground_state": {"method": "r²SCAN", "program": "dft", "energy_above_hull_meV_per_atom": 0, "magnetic_order": "none"}, "notes_on_the_results": {"on_the_method": {"known_error": "We have no test on bands as narrow as its holes', whose masses depend strongly on the functional, and whose real carriers often hop as small polarons, while in our tests the electrons' masses of 12 semiconductors were 8% off HSE06's."}}, "run_times": {"this_property": ["r²SCAN single point with band energies, 6 runs (28 atoms, 32 k-points): from 17 s (bands at 24 k-points) to 1.9 min (bands at 320 k-points) on 16 vCPUs, summing to 5.3 min.", "BoltzTraP2, band interpolation and Boltzmann transport (28 atoms, 16 bands, 289 irreducible k-points): 9 s on 4 vCPUs (Intel Xeon).", "Together these used 86 vCPU-minutes."]}}